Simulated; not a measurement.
{"formula": "TlCl", "space_group": "Pm-3m", "property": "relaxed structure and ground state", "method": {"name": "rev-vdW-DF2", "program": "VASP 6.6.1", "in_general": "The crystal is relaxed with density functional theory in VASP, a plane-wave PAW code, using rev-vdW-DF2, a nonlocal van der Waals functional, with spin. DFT starts from a learned potential's guess (PET-MAD or PET-OMat) where that lies near the starting structure, and from the starting structure too where the guess goes far. A few collinear magnetic orders are tried wherever a moment survives, and the relaxation keeps the starting symmetry unless such an order lowers it. All this is at 0 K, for perfectly ordered crystals, without zero-point energy, spin–orbit coupling or a Hubbard U. VASP gives the energies, forces and stresses, and our own optimiser moves the atoms and the cell, with the stress corrected for the finite cutoff.", "caveats": ["Spin–orbit coupling, which is left out, may narrow this gap. In our tests on 202 insulators with thallium, pooled over methods from PBE and r²SCAN to hybrids and G₀W₀, it took 0.15 eV off the gap in the median, and up to 1.0."]}, "values": {"volume_Å3_per_atom": 27.98, "density_g_per_cm3": 7.12, "formation_energy_eV_per_atom": -1.114, "band_gap_eV": 2.03, "least_direct_gap_eV": 2.03, "magnetic_order": "none"}, "structure": {"cell": {"a": 3.825}, "sites": [["Tl", "1a", 0, 0, 0], ["Cl", "1b", 0.5, 0.5, 0.5]], "relaxed_in": "rev-vdW-DF2", "starting_structure": "a measured one from the Crystallography Open Database", "before_relaxation": {"space_group": "Pm-3m", "cell": {"a": 3.834}, "sites": [["Tl", "1a", 0, 0, 0], ["Cl", "1b", 0.5, 0.5, 0.5]]}}, "measured": ["Measured at an unlisted temperature: a = 3.834 Å (Wyckoff, Crystal Structures, volume 1, 1963; COD 9008794). That cell is probably in the old kX units, and so may be 0.2% too short. The relaxed volume is 0.7% smaller."], "notes_on_the_results": {"notes": ["Relaxed TlCl: space group Pm-3m, 2 atoms in the primitive cell, 27.98 Å³ per atom, 7.12 g/cm³", "Neighbours: Tl has 8 Cl at 3.31 Å [TlCl₈ cube]. Cl has 8 Tl at 3.31 Å. The shortest Tl–Tl distance is 3.82 Å.", "Formation energy: −1.114 eV per atom, from hcp Tl (space group P6_3/mmc) and Cl₂ molecules.", "Magnetism: no moments survive from a start with parallel spins.", "Band gap (rev-vdW-DF2): 2.03 eV, direct, at X. Spin–orbit coupling, which is left out, may narrow this gap. In our tests on 202 insulators with thallium, pooled over methods from PBE and r²SCAN to hybrids and G₀W₀, it took 0.15 eV off the gap in the median, and up to 1.0."]}, "run_times": {"this_calculation": ["The learned potential PET-MAD, first guess at the structure, which DFT may not use (2 atoms): 14 s on 4 vCPUs (AMD EPYC).", "VASP, rev-vdW-DF2 single point (2 atoms, 5×5×5 k-mesh, spin-polarised, light settings): 17 s on 16 vCPUs (Intel Xeon).", "The learned potential PET-OMat, finite-difference Hessian to precondition DFT's relaxation, 2 runs (2 atoms): 7 to 9 s each on 4 vCPUs (AMD EPYC).", "VASP, rev-vdW-DF2 relaxation, 2 runs (2 atoms, 3 steps): 27 s (5×5×5 k-mesh) and 38 s (500 k-points) on 16 vCPUs (AMD EPYC).", "VASP, rev-vdW-DF2 single point with band energies (2 atoms, 256 k-points, bands at 89 k-points): 22 s on 16 vCPUs (AMD EPYC).", "Together these used 30 vCPU-minutes."]}}